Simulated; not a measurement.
{"formula": "Fr2TlLuF6", "space_group": "Fm-3m", "property": "spin–orbit splittings at the band edges", "method": {"name": "r²SCAN with spin–orbit coupling", "program": "dft", "known_error": "In our tests on 11 semiconductors with no atom heavier than tellurium, r²SCAN's split-off energies were typically 5% under the measured ones (in Carrier and Wei, arXiv:cond-mat/0403409), while its gaps are usually too narrow, and its spin splittings have had only one test against measurement (Sakano et al., arXiv:1205.3005)."}, "notes": ["The bands, and so the gap, were made self-consistent with spin–orbit coupling, with no atom moved.", "The crystal has an inversion, which with time reversal keeps every level twofold, so no band's spins are split.", "r²SCAN puts lutetium's filled 4f level too high, so it may form the valence top here or mix into it, where a real crystal's doesn't.", "Coordinates of k are in the reciprocal axes of the conventional cell.", "The remaining notes are on the crystal's structure and ground state.", "Nearly all the compounds of Fr from which the hull is built are copies of like elements' compounds, so a missing competing phase is likelier than usual.", "Without spin–orbit coupling, the gap in r²SCAN of a halide of Tl or Pb is typically about 10% too narrow.", "With spin–orbit coupling a gap in r²SCAN is usually too narrow, so it needn't be nearer the real one than the gap without."], "structure": {"cell": {"a": 9.627}, "sites": [["Fr", "8c", 0.25, 0.25, 0.25], ["Tl", "4a", 0, 0, 0], ["Lu", "4b", 0.5, 0.5, 0.5], ["F", "24e", 0.2789, 0, 0]], "relaxed_in": "r²SCAN", "starting_structure": "a guess, made by putting other elements into another crystal's structure, with its cell estimated from like compounds, by learned potentials and a fit to DFT's volumes"}, "values": {"r²SCAN_gap_without_the_coupling_eV": 5.18, "r²SCAN_gap_with_the_coupling_eV": 4.83, "valence_top_at": "L", "conduction_bottom_at": "near k = (0.46, 0, 0)", "valence_spin_splitting_meV": 0, "valence_spin_splitting_coefficient_α_eV_Å": 0, "conduction_spin_splitting_meV": 0, "conduction_spin_splitting_coefficient_α_eV_Å": 0}, "ground_state": {"method": "r²SCAN", "program": "dft", "energy_above_hull_meV_per_atom": 0, "magnetic_order": "none"}, "notes_on_the_results": {"notes": ["Without the coupling, neither edge is a threefold level that lies clear of the other bands, so no split-off energy is given."]}, "run_times": {"this_property": ["r²SCAN+SOC single point with band energies (10 atoms, 4×4×4 k-mesh, with a search for the band edges over many further k-points): 58 s on 16 vCPUs (Intel Xeon)."]}}